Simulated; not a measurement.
{"formula": "Cs2LaInBr6", "space_group": "P2_1/c", "property": "orbital make-up of the electronic states", "method": {"name": "r²SCAN+rVV10, with Löwdin's projections of the states", "program": "our DFT code", "known_error": "In our tests on 61 crystals, our DFT code and VASP agreed within 0.05 eV on a centre and 1 point on a share nine times in ten, but another choice of orbitals often changes a share by 10 to 60% of itself, and typically moves a centre by 0.1 eV, or by 0.3 for an early metal's d and 0.7 for a metal's p."}, "notes": ["Our DFT code projects the states on free atoms' orbitals, made orthogonal by Löwdin's method, and our own script averages over energy, so counts and shares are approximate.", "A shell's centre is the mean energy of the middle 80% of its filled states, over all its element's atoms, and its marks are the means around their 10% and 90% points. Its count includes its share of the bonds, so a formally empty shell has one too.", "Energies are from the valence-band top, and states are counted down to −12 eV, or −17 for Cs 5p, La 5d, In 5s, In 5p and Br 4p. A shell may have gaps between its marks, so its centre is a mean and needn't be a level. Weight in a distant band can pull a mark far out, and the centre too.", "The shares of the highest filled and the lowest empty state are means over any states that are degenerate with them. Those within 0.3 eV can differ, since a flatter band nearby can outweigh that state.", "The rest of the states lies in shells that aren't named, such as most elements' outer s, or in no orbital, as between the atoms. Most metals' empty p shells aren't projected on, so their neighbours' counts and shares take in part of that weight.", "The empty d shell of Cs isn't projected on, so the other atoms' shares take in part of that weight.", "The d shell of La is wide enough to take in part of the neighbours' states, so its weight in the filled states can be too high.", "The f shell of La is empty in the free atom, so its count is mixed in from other states, and its weight in the filled states depends much on the projection.", "r²SCAN puts the empty f levels of La too low, so their share of the lowest empty states can be too high.", "These states are calculated without spin–orbit coupling, which would split Br 4p, Cs 5p and In 5p.", "The remaining notes are on the crystal's structure and ground state.", "The gap of a halide in r²SCAN+rVV10 is typically 25 to 35% too narrow, by our tests."], "values": {"filled_shells": {"Cs 5p": {"electrons_per_atom": 6.0, "centre_eV": -7.71, "lower_mark_eV": -7.8, "upper_mark_eV": -7.7}, "La 5d": {"electrons_per_atom": 1.7, "centre_eV": null, "lower_mark_eV": null, "upper_mark_eV": -1.9}, "La 4f": {"electrons_per_atom": 0.2, "centre_eV": -1.89, "lower_mark_eV": -2.5, "upper_mark_eV": -0.6}, "In 5s": {"electrons_per_atom": 1.9, "centre_eV": -2.27, "lower_mark_eV": -4.4, "upper_mark_eV": -0.1}, "In 5p": {"electrons_per_atom": 0.9, "centre_eV": null, "lower_mark_eV": null, "upper_mark_eV": -2.2}, "Br 4p": {"electrons_per_atom": 5.5, "centre_eV": -2.24, "lower_mark_eV": -3.2, "upper_mark_eV": -1.7}}, "shares_within_0.3_eV_of_the_valence_band_top_percent": {"In 5s": 46, "Br 4p": 45, "La 5d": 3, "La 4f": 2, "the rest": 5}, "shares_within_0.3_eV_of_the_conduction_band_bottom_percent": {"La 4f": 91, "La 5d": 3, "In 5p": 3, "Br 4p": 1, "the rest": 2}, "shares_of_the_highest_filled_state_percent": {"Br 4p": 48, "In 5s": 46, "La 4f": 3, "the rest": 3}, "shares_of_the_lowest_empty_state_percent": {"La 4f": 95, "In 5p": 3, "the rest": 2}}, "structure": {"cell": {"a": 7.75, "b": 8.824, "c": 13.986, "beta": 121.93}, "sites": [["Cs", "4e", 0.2878, 0.0871, 0.746], ["La", "2a", 0, 0, 0], ["In", "2d", 0.5, 0, 0.5], ["Br", "4e", 0.1516, 0.0196, 0.2409], ["Br", "4e", 0.2092, 0.7072, 0.0434], ["Br", "4e", 0.3584, 0.1714, 0.0407]], "relaxed_in": "r²SCAN+rVV10", "starting_structure": "a calculated one from the Alexandria database"}, "ground_state": {"method": "r²SCAN+rVV10", "program": "our DFT code", "energy_above_hull_meV_per_atom": 47, "magnetic_order": "none"}, "notes_on_the_results": {"notes": ["Part of La 5d lies far down, among the s bands, which pull its lower mark down to −14.0 eV, and can pull its centre too, which comes out at −3.84 eV, so neither is given as a value.", "Part of In 5p lies far down, among the s bands, which pull its lower mark down to −14.4 eV, and can pull its centre too, which comes out at −4.78 eV, so neither is given as a value.", "The highest energy at which Cs 5p holds most of the states is −7.66 eV, and the next band begins 3.15 eV above that."]}, "run_times": {"this_property": ["Our DFT code, r²SCAN+rVV10 single point with density of states (20 atoms, 36 k-points, 245-point k-mesh for the density of states): 1.9 min on 16 vCPUs (Intel Xeon)."]}}